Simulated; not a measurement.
{"formula": "CaMgSi", "space_group": "Pnma", "property": "sound speeds, the Debye temperature, and rough estimates of the thermal conductivity", "method": {"name": "Christoffel's equation for sound, starting from the crystal as relaxed in rev-vdW-DF2", "program": "VASP 6.6.1", "run_in": "rev-vdW-DF2", "by_quantity": ["Debye temperature, longitudinal speed of sound, transverse speed of sound: rev-vdW-DF2, from the elastic constants"], "in_general": "The elastic constants, from strained cells in the ground state's own method, give the speeds and the Debye temperature. Cahill's model gives the conductivity of a glass, and Slack's formula a rough one for the crystal, with no scattering calculated and the anharmonicity guessed from Poisson's ratio. In our test on 51 measured crystals, with r²SCAN's elastic constants, Slack's was typically off by a factor of 2.6, either way. The ground state's own program gives the stresses. Our own scripts fit the elastic constants to them, and apply the published formulas."}, "values": {"longitudinal_sound_speed_of_a_polycrystal_in_km/s": 6.89, "shear_sound_speed_of_a_polycrystal_in_km/s": 4.29, "Debye_mean_of_the_sound_speeds_in_km/s": 4.71, "highest_sound_speed_in_any_direction_in_km/s": 7.28, "lowest_sound_speed_in_any_direction_in_km/s": 3.8, "acoustic_impedance_of_a_polycrystal_in_MRayl": 15.7, "Debye_temperature_from_the_elastic_constants_in_K": 497, "least_lattice_thermal_conductivity_at_300_K_by_Cahill's_model_in_W/(m_K)": 0.93, "lattice_thermal_conductivity_at_300_K_by_Slack's_formula_in_W/(m_K)": null}, "structure": {"cell": {"a": 7.417, "b": 4.408, "c": 8.263}, "sites": [["Ca", "4c", 0.0194, 0.25, 0.1807], ["Mg", "4c", 0.1447, 0.25, 0.5634], ["Si", "4c", 0.2689, 0.25, 0.8845]], "relaxed_in": "rev-vdW-DF2", "starting_structure": "a measured one from the Crystallography Open Database"}, "notes_on_the_results": {"notes": ["Sound, from the elastic constants by VASP's rev-vdW-DF2: in a polycrystal 6.89 km/s lengthwise and 4.29 in shear, from a bulk modulus of 52.3 GPa, a shear modulus of 41.8 GPa and a density of 2.27 g/cm³. Its acoustic impedance is 15.7 MRayl.", "The three waves' speeds in km/s are 6.87, 4.40 and 4.20 along a; 7.05, 4.68 and 4.40 along b; 6.35, 4.68 and 4.20 along c. Over all directions they range from 3.80 to 7.28.", "Debye temperature: 497 K, from a mean speed of 4.71 km/s, which is over the single crystal's directions and weights the slowest waves most.", "Cahill's model gives 0.93 W/(m K) at 300 K for the conductivity that its lattice would have as a glass, which is roughly the least that it could have.", "In rev-vdW-DF2 it is a metal, whose electrons carry and scatter heat, so Slack's estimate is left out."]}, "run_times": {"this_calculation": ["The learned potential PET-OMat, finite-difference Hessian to precondition DFT's relaxation, 6 runs (12 atoms): 8 to 11 s each on 4 vCPUs, summing to 60 s.", "VASP, rev-vdW-DF2 relaxation in a fixed cell for the elastic constants, 6 runs (12 atoms, 728 k-points, 3 steps): 17 to 30 min each on 16 vCPUs, summing to 2.2 h.", "Together these used 36 vCPU-hours."]}}